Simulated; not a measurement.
{"formula": "Rb2WI2Cl4", "space_group": "I4/mmm", "property": "relaxed structure and formation energy", "method": {"name": "r²SCAN+U+rVV10 (U = 3 eV on W)", "program": "dft", "known_error": "On oxides and halides with a U in our tests, it missed measured formation enthalpies by 0.03 eV per atom and volumes by 2% on average. Its competing phases and elements may have used any of our builds. Put on one zero, their energies agreed within 0.13 meV per atom in nine of ten, but about one magnetic run in fifty ended in another state."}, "notes": ["A learned potential took the relaxation's first steps, and DFT finished it. No distortion of lower symmetry was looked for, except any that an order of spins or orbitals brings, so the crystal may be unstable against one.", "The values with spin–orbit coupling rest on a further run, with no atom moved and the spins started along c. All the others leave it out.", "The hull is built from a list of measured and predicted phases of these elements, in the same method. Most of those were relaxed by a learned potential and then loosely by DFT, which in a few left the potential's cell as it was.", "The energies of the metals with a U, and of O₂, F₂ and Cl₂, each have a shift that is fitted to measured formation enthalpies.", "The formation energy is relative to bcc Rb, W's fitted energy, solid I₂ and Cl₂'s fitted energy.", "Our list of phases has no other structure of this formula, so none was compared.", "Its gap is called direct or indirect in the zone of the magnetic cell, which is twice as large as the crystal's primitive cell and folds its bands.", "The formation energy isn't corrected for spin–orbit coupling.", "The magnetic orders were compared without spin–orbit coupling, which is strong on W, and can change which is lowest.", "r²SCAN+U+rVV10 can choose the wrong magnetic order, or give one to a crystal that really has none."], "caution": "Some of these results are doubtful; see the notes after them.", "structure": {"cell": {"a": 7.385, "c": 10.744}, "sites": [["Rb", "4d", 0, 0.5, 0.25], ["W", "2a", 0, 0, 0], ["I", "4e", 0, 0, 0.2604], ["Cl", "8h", 0.2282, 0.2282, 0]], "relaxed_in": "r²SCAN+U+rVV10 (U = 3 eV on W)", "before_relaxation": {"source": "a calculated one from the Alexandria database", "space_group": "I4/mmm", "cell": {"a": 7.651, "c": 10.935}, "sites": [["Rb", "4d", 0, 0.5, 0.25], ["W", "2a", 0, 0, 0], ["I", "4e", 0, 0, 0.2557], ["Cl", "8h", 0.2206, 0.2206, 0]]}}, "values": {"formation_energy_eV_per_atom": -1.404, "energy_above_hull_meV_per_atom": 17, "band_gap_eV": 1.54, "gap_is_direct": true, "least_direct_gap_eV": 1.54, "density_g_per_cm3": 4.25, "volume_Å3_per_atom": 32.55, "magnetic_order": "antiferromagnetic", "kind_of_order_is_decided_in_this_method": true, "net_moment_μB_per_formula_unit": 0.0, "band_gap_with_spin_orbit_eV": 1.32, "dimensions_of_bonding": 3, "is_polar": false, "nearest_neighbours_Å": {"W–Cl": 2.38, "W–I": 2.8, "Rb–I": 3.69}, "neighbours": {"Rb": "4 I at 3.69 Å and 8 Cl at 3.75 Å [RbI₄Cl₈ cuboctahedron]", "W": "4 Cl at 2.38 Å and 2 I at 2.80 Å [WCl₄I₂ octahedron]", "I": "1 W at 2.80 Å and 4 Rb at 3.69 Å", "Cl": "1 W at 2.38 Å and 4 Rb at 3.75 Å"}, "lowest_mixture_of_other_formulas": [{"formula": "Rb2WCl6", "space_group": "Fm-3m", "share_of_atoms": 0.667, "formation_energy_eV_per_atom": -1.689, "structure_is_from": "the Materials Project"}, {"formula": "WI3", "space_group": "P3_112", "share_of_atoms": 0.148, "formation_energy_eV_per_atom": -0.254, "structure_is_by_analogy": true}, {"formula": "RbI", "space_group": "Fm-3m", "share_of_atoms": 0.111, "formation_energy_eV_per_atom": -1.71, "structure_is_from": "the Materials Project"}, {"formula": "RbI3", "space_group": "Pnma", "share_of_atoms": 0.074, "formation_energy_eV_per_atom": -0.905, "structure_is_from": "the Materials Project"}], "energy_above_that_mixture_meV_per_atom": 17}, "notes_on_the_results": {"notes": ["Occupations of the d shells' natural orbitals, out of 1 for each spin, with U = 3 eV on W: W, majority 0.99 × 2, 0.44, 0.42, 0.23 and minority 0.39, 0.37, 0.18, 0.14 × 2.", "The electrons with a U may settle in several states, and this is the lowest that a search found in this cell.", "The gap in r²SCAN+U+rVV10 may be too narrow, but a U on Mo or W can also open a gap in a crystal that is really a metal."]}, "run_times": {"relaxation_and_ground_state": ["The learned potential PET-MAD, first guess at the structure, which DFT may not use (9 atoms): 13 s on 4 vCPUs (Intel Xeon).", "r²SCAN+U+rVV10 single point, 10 runs (spin-polarised): from 8 s (9 atoms, 3×3×3 k-mesh, light settings) to 27 s (9 atoms, 128 k-points) on 4 vCPUs (Intel Xeon), summing to 2.5 min.", "r²SCAN+U+rVV10 single point, 3 runs (18 atoms, spin-polarised): from 13 s (64 k-points) to 49 s (32 k-points, light settings) on 16 vCPUs (Intel Xeon), summing to 77 s.", "r²SCAN+U+rVV10 search for the lowest filling of the orbitals, 2 runs (spin-polarised, light settings): 52 s (18 atoms, 4 k-points) and 2.9 min (9 atoms, 2×2×2 k-mesh) on 4 vCPUs (Intel Xeon).", "r²SCAN+U+rVV10 relaxation (9 atoms, 3×3×3 k-mesh, spin-polarised, 6 steps): 19 s on 4 vCPUs (Intel Xeon).", "r²SCAN+U+rVV10 single point (9 atoms, 3×3×3 k-mesh, light settings): 12 s on 4 vCPUs (Intel Xeon).", "r²SCAN+U+rVV10 single point with band energies, 3 runs (18 atoms, spin-polarised): from 14 s (64 k-points, bands at 17 k-points) to 28 s (64 k-points, bands at 29 k-points) on 16 vCPUs, summing to 66 s.", "r²SCAN+U+rVV10+SOC single point with band energies, 2 runs (18 atoms, 18 k-points): 24 s (bands at 10 k-points) and 31 s (with a search for the band edges over many further k-points) on 16 vCPUs.", "Together these used 80 vCPU-minutes."]}}